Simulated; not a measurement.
{"formula": "AgAl2Te4", "space_group": "P-42m", "property": "relaxed structure and formation energy", "method": {"name": "r²SCAN+rVV10", "program": "dft"}, "notes": ["A learned potential took the relaxation's first steps, and DFT finished it. No distortion of lower symmetry was looked for, except any that an order of spins or orbitals brings, so the crystal may be unstable against one.", "The values with spin–orbit coupling rest on a further run, with no atom moved. All the others leave it out.", "The hull is built from a list of measured and predicted phases of these elements, in the same method. Most of those were relaxed by a learned potential and then loosely by DFT, which in a few left the potential's cell as it was.", "In our tests the cohesive energies of 22 transition metals missed by 0.4 eV per atom on average, and a compound carries its elements' errors in proportion.", "The states at the Fermi level are averaged over about 0.1 eV.", "The formation energy is relative to fcc Ag, fcc Al and trigonal Te.", "Our list of phases has no other structure of this formula, so none was compared."], "structure": {"cell": {"a": 5.732, "c": 6.64}, "sites": [["Ag", "1a", 0, 0, 0], ["Al", "2f", 0.5, 0, 0.5], ["Te", "4n", 0.2714, 0.2714, 0.2502]], "relaxed_in": "r²SCAN+rVV10", "before_relaxation": {"source": "a calculated one from the Alexandria database", "space_group": "P-42m", "cell": {"a": 5.797, "c": 6.783}, "sites": [["Ag", "1a", 0, 0, 0], ["Al", "2f", 0.5, 0, 0.5], ["Te", "4n", 0.2707, 0.2707, 0.2532]]}}, "values": {"formation_energy_eV_per_atom": -0.368, "energy_above_hull_meV_per_atom": 49, "cohesive_energy_eV_per_atom": 3.32, "band_gap_eV": 0.0, "states_at_fermi_level_per_eV_per_atom": 0.45, "unenhanced_sommerfeld_coefficient_mJ_per_K2_per_mol_of_atoms": 1.06, "density_g_per_cm3": 5.12, "volume_Å3_per_atom": 31.17, "magnetic_order": "none", "formation_energy_with_spin_orbit_eV_per_atom": -0.364, "band_gap_with_spin_orbit_eV": 0.0, "states_at_fermi_level_with_spin_orbit_per_eV_per_atom": 0.43, "dimensions_of_bonding": 3, "is_polar": false, "nearest_neighbours_Å": {"Al–Te": 2.62, "Ag–Te": 2.76}, "neighbours": {"Ag": "4 Te at 2.76 Å [AgTe₄ tetrahedron]", "Al": "4 Te at 2.62 Å [AlTe₄ tetrahedron, angles 102 to 120°]", "Te": "2 Al at 2.62 Å and 1 Ag at 2.76 Å"}, "lowest_mixture_of_other_formulas": [{"formula": "AgAlTe2", "space_group": "I-42d", "share_of_atoms": 0.571, "formation_energy_eV_per_atom": -0.398, "structure_is_from": "the Materials Project"}, {"formula": "Al2Te5", "space_group": "C2/m", "share_of_atoms": 0.25, "formation_energy_eV_per_atom": -0.384, "structure_is_from": "the Materials Project"}, {"formula": "Al2Te3", "space_group": "P2_1/c", "share_of_atoms": 0.179, "formation_energy_eV_per_atom": -0.526, "structure_is_from": "the Materials Project"}], "energy_above_that_mixture_meV_per_atom": 49}, "notes_on_the_results": {"notes": ["Through its 4 Te, Ag shares corners with 8 Al. Through its 4 Te, Al shares corners with 4 Ag and 4 Al (Al–Te–Al 101°).", "No lower state came from starting with parallel spins."], "on_the_method": {"known_error": "On compounds with a large volume per atom in our tests, it missed measured formation enthalpies by 0.06 eV per atom and volumes by 1.7% on average. Its competing phases and elements may have used any of our builds. Put on one zero, their energies agreed within 0.13 meV per atom in nine of ten, but about one magnetic run in fifty ended in another state."}}, "run_times": {"relaxation_and_ground_state": ["The learned potential PET-MAD, first guess at the structure, which DFT may not use (7 atoms): 9 s on 4 vCPUs (Intel Xeon).", "r²SCAN+rVV10 single point, 5 runs (7 atoms): from 17 s (150 k-points, light settings) to 38 s (392 k-points) on 4 vCPUs (Intel Xeon), summing to 2.3 min.", "r²SCAN+rVV10 relaxation (7 atoms, 192 k-points, 7 steps): 14 s on 16 vCPUs (Intel Xeon).", "r²SCAN+rVV10 single point with band energies (7 atoms, 192 k-points, bands at 113 k-points): 13 s on 16 vCPUs (Intel Xeon).", "r²SCAN+rVV10 single point with density of states (7 atoms, 5×5×5 k-mesh, 10×10×10 k-mesh for the density of states): 9 s on 16 vCPUs (Intel Xeon).", "r²SCAN+rVV10+SOC single point with density of states (7 atoms, 5×5×5 k-mesh, 10×10×10 k-mesh for the density of states): 13 s on 16 vCPUs (AMD EPYC).", "Together these used 23 vCPU-minutes."]}}